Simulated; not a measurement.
{"material": "amorphous Al₀.₅Zr₀.₅O₁.₀₇N₀.₄₆ on GaN", "family": "amorphous insulators on GaN and silicon carbide", "design": {"channel": "GaN", "host": "Zr", "guest": "Al", "share": 0.5, "nitrogen": 0.3}, "what": "one cell of amorphous Al₀.₅Zr₀.₅O₁.₀₇N₀.₄₆", "formula": "Al22Zr22N20O47", "method": "Quenched from the melt with the learned potential PET-MAD, which also gave the vibrations, and relaxed with its cell in r²SCAN (our DFT code). The gap with vibrations is from one snapshot, so its difference from the gap at rest is noisy. A gap is at Γ. It passes over one filled level for every 20 anions, and up to as many empty ones that are spread over fewer than ten atoms. The optical permittivity is from r²SCAN in VASP.", "check_against_measurements": {"summary": "Barriers for holes were compared with 18 photoemission values from three groups, mostly of simple oxides on GaN. A change of insulator within one group's values was 0.63 eV off, against 1.03 eV for predicting no change, but among the metal oxides alone it was hardly better than predicting no change. Barriers for electrons failed the same check (1.6 eV off, no better than no change), and oxynitrides, the interface's own dipole and the other properties are unchecked.", "properties": {"barrier for holes": {"bar": "missed, with an error in a change of 0.63 eV, where 0.5 was allowed and predicting no change gives 1.03", "least_change_taken_as_resolved": "0.65 eV"}}, "failed": {"barrier for electrons": "an error in a change of 1.63 eV, against a bar of 0.50 and 1.60 for predicting no change"}}, "known_limit": "Against 12 measured cases on GaN and SiC, ten of this method's conduction edges were within about 0.8 eV, as often high as low. MgO's was about 3 eV too low, and that of an oxide of Al and Ti 1.5 eV too high. So a change in the barrier for electrons between insulators was no better than predicting none.", "caveats": ["By our own rule, a cell is partly crystallised if its cations' strongest Bragg peak is over half a perfect crystal's. Glassy ones have 0.15 to 0.4 of it, and some lie between.", "The hybrid's gaps of these glasses can miss those of real films by about 2 eV either way. Silica's is 9.9 eV against a measured 8.9 (Afanas'ev and Stesmans, 2000), and MgO's barriers on GaN are 2.3 eV for holes and 0.1 for electrons, against a measured 1.2 and 2.8 (Supardan and colleagues, 2019)."], "quench_ps": 13.8, "partly_crystallised": false, "density_g_cm3": 4.232, "optical_permittivity_zz": 4.235, "gap_ev": {"r2scan": 3.434, "hse06": 4.327, "dielectric_dependent_pbe0": 4.964, "dielectric_dependent_pbe0_with_vibrations": 4.615}, "cations": {"Al": {"anions_around": 4.364, "median_bond_angstrom": 1.827}, "Zr": {"anions_around": 6.045, "median_bond_angstrom": 2.157}}, "largest_force_left_ev_angstrom": 0.03, "structure_from_learned_potential": {"lattice_angstrom": [[11.28, 0.0, 0.0], [0.0, 11.28, 0.0], [0.0, 0.0, 11.28]], "sites_fractional": [["Zr", 0.6455, 0.1265, 0.1881], ["O", 0.8237, 0.2176, 0.6042], ["O", 0.2076, 0.2438, 0.3102], ["Zr", 0.1318, 0.6404, 0.1473], ["Al", 0.8983, 0.9969, 0.1338], ["Zr", 0.0618, 0.8772, 0.3286], ["O", 0.653, 0.5407, 0.0354], ["Al", 0.0985, 0.2285, 0.7378], ["Al", 0.6977, 0.365, 0.3255], ["O", 0.8785, 0.1479, 0.1528], ["Al", 0.018, 0.4872, 0.8938], ["O", 0.7208, 0.1332, 0.361], ["Zr", 0.8464, 0.3028, 0.0808], ["Al", 0.7339, 0.8592, 0.2485], ["Al", 0.9922, 0.8481, 0.6272], ["Al", 0.7419, 0.8508, 0.7584], ["O", 0.9633, 0.1787, 0.4163], ["Zr", 0.3648, 0.2034, 0.2014], ["Al", 0.2467, 0.3459, 0.8907], ["O", 0.5376, 0.366, 0.9626], ["O", 0.7366, 0.7699, 0.6192], ["O", 0.8025, 0.3958, 0.4329], ["N", 0.331, 0.4727, 0.8274], ["Zr", 0.9506, 0.3417, 0.5213], ["O", 0.3181, 0.381, 0.4574], ["O", 0.6516, 0.5057, 0.2685], ["Al", 0.8527, 0.0715, 0.8789], ["N", 0.4372, 0.3927, 0.2084], ["O", 0.4943, 0.8802, 0.9697], ["N", 0.6123, 0.0539, 0.5588], ["O", 0.8994, 0.9551, 0.979], ["O", 0.0646, 0.4457, 0.4179], ["N", 0.2621, 0.2375, 0.7724], ["Zr", 0.2831, 0.3922, 0.6405], ["Zr", 0.8339, 0.2962, 0.7878], ["Zr", 0.87, 0.6057, 0.2298], ["O", 0.6505, 0.3229, 0.7507], ["O", 0.5694, 0.8769, 0.729], ["N", 0.6886, 0.3061, 0.1708], ["O", 0.1871, 0.4738, 0.2099], ["Al", 0.6414, 0.6486, 0.351], ["O", 0.9553, 0.6193, 0.8355], ["O", 0.9044, 0.4441, 0.1803], ["N", 0.2188, 0.8037, 0.2053], ["Zr", 0.3394, 0.7409, 0.3381], ["Zr", 0.9572, 0.7821, 0.9307], ["O", 0.0598, 0.9849, 0.1602], ["O", 0.1317, 0.5519, 0.977], ["Zr", 0.4627, 0.4684, 0.3872], ["O", 0.1323, 0.8977, 0.6786], ["Al", 0.4426, 0.0305, 0.9764], ["N", 0.964, 0.1605, 0.8006], ["O", 0.1837, 0.5366, 0.6203], ["Al", 0.5986, 0.0454, 0.7231], ["N", 0.5028, 0.1118, 0.8341], ["O", 0.2908, 0.0018, 0.8814], ["Zr", 0.2948, 0.6282, 0.8997], ["N", 0.4046, 0.8513, 0.4629], ["O", 0.7104, 0.7202, 0.1817], ["N", 0.5785, 0.3258, 0.4392], ["O", 0.8881, 0.8888, 0.2536], ["N", 0.137, 0.8141, 0.9407], ["N", 0.6721, 0.8306, 0.3933], ["Al", 0.3518, 0.1099, 0.7723], ["N", 0.7552, 0.1985, 0.9363], ["N", 0.0307, 0.6677, 0.3002], ["O", 0.325, 0.7809, 0.7811], ["O", 0.7425, 0.7565, 0.8879], ["O", 0.0997, 0.3753, 0.8228], ["Al", 0.4712, 0.8063, 0.8307], ["Zr", 0.5659, 0.8761, 0.5305], ["Al", 0.1248, 0.1689, 0.4304], ["Zr", 0.2003, 0.9303, 0.0777], ["N", 0.1613, 0.0135, 0.4094], ["O", 0.3314, 0.0494, 0.0989], ["Al", 0.5922, 0.2237, 0.9192], ["Zr", 0.106, 0.6141, 0.4801], ["O", 0.2794, 0.3199, 0.0392], ["Al", 0.1987, 0.3996, 0.3488], ["O", 0.6681, 0.5554, 0.7219], ["Al", 0.5744, 0.1608, 0.4354], ["O", 0.9654, 0.6935, 0.58], ["O", 0.2774, 0.5853, 0.3914], ["O", 0.4878, 0.656, 0.2997], ["Al", 0.314, 0.4503, 0.1199], ["Zr", 0.5249, 0.4785, 0.8167], ["O", 0.1685, 0.7847, 0.4589], ["Al", 0.8135, 0.7838, 0.4782], ["O", 0.8026, 0.6487, 0.3949], ["N", 0.4911, 0.6543, 0.8861], ["Zr", 0.8372, 0.6124, 0.7019], ["O", 0.356, 0.0305, 0.6424], ["O", 0.9069, 0.8385, 0.7588], ["O", 0.5223, 0.1484, 0.0556], ["O", 0.952, 0.6849, 0.0798], ["Zr", 0.2579, 0.9347, 0.535], ["O", 0.3249, 0.6025, 0.0761], ["O", 0.7444, 0.0071, 0.7775], ["O", 0.8915, 0.404, 0.9295], ["Al", 0.2119, 0.8832, 0.8126], ["Zr", 0.8305, 0.0835, 0.4905], ["Al", 0.5823, 0.4238, 0.1195], ["N", 0.1202, 0.2615, 0.5744], ["N", 0.4914, 0.1297, 0.2978], ["O", 0.5915, 0.5646, 0.484], ["Zr", 0.6634, 0.4161, 0.584], ["O", 0.4699, 0.427, 0.645], ["N", 0.918, 0.9129, 0.4972], ["N", 0.8696, 0.4434, 0.6582], ["O", 0.7158, 0.9682, 0.1413], ["Zr", 0.6229, 0.7037, 0.0102]]}, "structure_after_r2scan": {"lattice_angstrom": [[11.176, -0.021, 0.073], [-0.021, 11.384, 0.066], [0.073, 0.066, 11.205]], "sites_fractional": [["Zr", 0.6507, 0.1268, 0.186], ["O", 0.8209, 0.2187, 0.6079], ["O", 0.2078, 0.244, 0.3111], ["Zr", 0.1323, 0.6423, 0.1456], ["Al", 0.8994, 0.9957, 0.1328], ["Zr", 0.0628, 0.8815, 0.3277], ["O", 0.6483, 0.541, 0.0324], ["Al", 0.101, 0.228, 0.7386], ["Al", 0.6979, 0.3641, 0.3248], ["O", 0.8729, 0.1438, 0.1559], ["Al", 0.0178, 0.4868, 0.8911], ["O", 0.721, 0.1388, 0.3612], ["Zr", 0.8519, 0.3014, 0.0835], ["Al", 0.7345, 0.8566, 0.2466], ["Al", 0.9916, 0.8483, 0.6256], ["Al", 0.7418, 0.8492, 0.7605], ["O", 0.9634, 0.18, 0.4193], ["Zr", 0.3661, 0.2028, 0.2], ["Al", 0.2457, 0.3462, 0.8919], ["O", 0.5364, 0.364, 0.9637], ["O", 0.7353, 0.7711, 0.6204], ["O", 0.8011, 0.3945, 0.4334], ["N", 0.3314, 0.4732, 0.8286], ["Zr", 0.9503, 0.3421, 0.5203], ["O", 0.3159, 0.3867, 0.4557], ["O", 0.6563, 0.5055, 0.2686], ["Al", 0.8527, 0.0699, 0.8791], ["N", 0.4376, 0.3934, 0.2067], ["O", 0.4903, 0.8788, 0.9736], ["N", 0.6156, 0.0538, 0.5579], ["O", 0.9009, 0.9539, 0.9786], ["O", 0.0642, 0.4489, 0.42], ["N", 0.2643, 0.2377, 0.7749], ["Zr", 0.2819, 0.3939, 0.6409], ["Zr", 0.8356, 0.2943, 0.789], ["Zr", 0.87, 0.6002, 0.2335], ["O", 0.6487, 0.3223, 0.7582], ["O", 0.5698, 0.8781, 0.7319], ["N", 0.69, 0.3071, 0.1691], ["O", 0.1883, 0.4764, 0.2138], ["Al", 0.6427, 0.649, 0.3501], ["O", 0.9514, 0.6172, 0.8359], ["O", 0.9077, 0.4404, 0.1829], ["N", 0.218, 0.8057, 0.2013], ["Zr", 0.3437, 0.7461, 0.3332], ["Zr", 0.9529, 0.7788, 0.9318], ["O", 0.0619, 0.989, 0.1593], ["O", 0.1307, 0.5482, 0.9768], ["Zr", 0.4609, 0.4727, 0.3816], ["O", 0.132, 0.8963, 0.6768], ["Al", 0.447, 0.0306, 0.9797], ["N", 0.9661, 0.1612, 0.8037], ["O", 0.184, 0.538, 0.6213], ["Al", 0.6003, 0.0435, 0.7236], ["N", 0.5034, 0.1099, 0.8353], ["O", 0.2865, 0.9986, 0.8811], ["Zr", 0.2929, 0.6284, 0.8967], ["N", 0.4074, 0.8536, 0.4604], ["O", 0.7121, 0.7174, 0.1843], ["N", 0.5747, 0.3264, 0.4383], ["O", 0.8895, 0.8864, 0.2512], ["N", 0.1354, 0.8084, 0.941], ["N", 0.6723, 0.8295, 0.3935], ["Al", 0.351, 0.1084, 0.7735], ["N", 0.7557, 0.1947, 0.9375], ["N", 0.0319, 0.6669, 0.3009], ["O", 0.3247, 0.7817, 0.7784], ["O", 0.7398, 0.7594, 0.8938], ["O", 0.1008, 0.3764, 0.8185], ["Al", 0.469, 0.8076, 0.8333], ["Zr", 0.567, 0.8764, 0.5319], ["Al", 0.1246, 0.1683, 0.4328], ["Zr", 0.2007, 0.9311, 0.0722], ["N", 0.1623, 0.0154, 0.4082], ["O", 0.3317, 0.0502, 0.0984], ["Al", 0.594, 0.2262, 0.9133], ["Zr", 0.1103, 0.617, 0.4779], ["O", 0.2744, 0.3213, 0.0418], ["Al", 0.1951, 0.3959, 0.349], ["O", 0.6663, 0.5554, 0.7191], ["Al", 0.5729, 0.1623, 0.4353], ["O", 0.9662, 0.6963, 0.5774], ["O", 0.2846, 0.5937, 0.3945], ["O", 0.4914, 0.6587, 0.2921], ["Al", 0.3124, 0.4513, 0.119], ["Zr", 0.5248, 0.4788, 0.8191], ["O", 0.1708, 0.7881, 0.4555], ["Al", 0.8138, 0.7844, 0.4777], ["O", 0.8027, 0.6489, 0.3989], ["N", 0.4889, 0.6554, 0.8857], ["Zr", 0.8378, 0.6102, 0.6984], ["O", 0.3546, 0.0317, 0.6419], ["O", 0.9067, 0.8365, 0.759], ["O", 0.5245, 0.1494, 0.0564], ["O", 0.9511, 0.6801, 0.0815], ["Zr", 0.2594, 0.9358, 0.5334], ["O", 0.3238, 0.603, 0.0749], ["O", 0.747, 0.0048, 0.7764], ["O", 0.8925, 0.4015, 0.9309], ["Al", 0.2099, 0.8809, 0.8111], ["Zr", 0.8266, 0.0845, 0.4941], ["Al", 0.5824, 0.4216, 0.1162], ["N", 0.1222, 0.2624, 0.5748], ["N", 0.4917, 0.1291, 0.2972], ["O", 0.5881, 0.5627, 0.4824], ["Zr", 0.6582, 0.4148, 0.5832], ["O", 0.4713, 0.4229, 0.6475], ["N", 0.9177, 0.9153, 0.4956], ["N", 0.8714, 0.4425, 0.6591], ["O", 0.714, 0.9664, 0.1407], ["Zr", 0.6167, 0.7034, 0.0143]]}, "run_times": ["r²SCAN and HSE06 on the channel's crystal in our DFT code (4 atoms): 11 s on 16 vCPUs (Intel Xeon).", "melt, quench and vibrations of the glass with PET-MAD, 6 runs (111 atoms): 904 to 1,406 s each on 4 vCPUs (Intel Xeon).", "r²SCAN relaxation of the glass in our DFT code, 6 runs (111 atoms): 122 to 848 s each on 16 vCPUs (AMD EPYC, Intel Xeon).", "levels of the glass in our DFT code, once with HSE06 and twice with dielectric-dependent PBE0, 6 runs (111 atoms): 263 to 396 s each on 16 vCPUs (AMD EPYC, Intel Xeon).", "melt and quench of the insulator on the channel with PET-MAD, 10 runs (297 atoms): 745 to 3,485 s each on 16 vCPUs (AMD EPYC, Intel Xeon).", "r²SCAN relaxation of the stack in our DFT code, 10 runs (387 atoms): 355 to 824 s each on 16 vCPUs (AMD EPYC, Intel Xeon)."]}